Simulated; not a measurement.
{"property": "binding energies and charge levels of a defect pair", "host": "zinc-blende GaP", "formula": "GaP", "space_group": "F-43m", "defect": "N on a site of P next to Si on a site of Ga", "symbol": "N_P–Si_Ga", "method": "The defects' values and the gaps are calculated by DFT, and not measured. The main ones are the hybrid HSE06's, with r²SCAN's beside them where those were obtained. The program is the DFT code, a plane-wave PAW code, at 420 eV, with one mean-value k-point in each supercell. In every functional the cell is held at r²SCAN's lattice, and the host's sites and the distances between them are r²SCAN's. At each charge r²SCAN relaxed many starts in the small cell (sites, bonds made or broken, spins and random moves), and the best of those in the main cell. HSE06 then relaxed the best few at the charges that might be stable, with further starts where a carrier might settle on one atom. In the main cell the lowest states' energies add r²SCAN's change from that k-point to a 2×2×2 mesh. Charged cells have Kumagai and Oba's correction (Phys. Rev. B 89, 195205), by our own code, with the static permittivity. Band edges are the perfect crystal's in the same functional, a hybrid's from a coarse mesh plus r²SCAN's change to a fine one, and they aren't shifted to the measured gap. As a check of the size, r²SCAN's lowest structures were relaxed again in the large cell. There is no spin–orbit coupling, dispersion term or vibrational energy. Each run's spin is collinear and fixed. Open shells with no net spin were tried only on dangling bonds in a covalent crystal, or where some moments had turned over by themselves. Holes on separate anions were mostly tried only with parallel spins, so their net spin is undecided.", "known_error": "Against 60 measured levels of pairs, most of them in Si and none a deep one in an oxide, this method's HSE06 missed by 0.09 eV on average and by at most 0.42, so close levels or spins may be in the wrong order, and 14 of the 60 came out metastable or at or beyond a band's edge. Against 18 measured binding energies HSE06 missed by 0.21 eV on average and by at most 0.74, nearly always binding too strongly. Other functionals' values weren't checked against measurements. Levels in wide-gap oxides and nitrides are probably less sure, since they move with the share of exact exchange. The large cell moved about 95% of r²SCAN's levels and bindings by 0.09 eV or less, though it tends to move a layered host's further. Searching 61 defects again, with three times the random moves, found a lower state in HSE06 for 5 of them, by 0.2 to 0.5 eV, and at 7 of 183 stable charges.", "definitions": "The two parts are nearest neighbours of their kinds of site, and an interstitial lies beside its partner or on an atom beside it. A binding energy is the separate parts' energy less the pair's, so it's positive where they attract. At a fixed charge the parts share it in the cheapest way that their counted states allow, which may leave a hole (h⁺) or an electron (e⁻) to the crystal. At a given Fermi level each has its own stable charge, and electrons come and go at that level. A neutral defect is the lowest of its neutral state and its charged ones with their carriers given to the crystal, at the band's edge or self-trapped. Each charge has the lowest sites, shape and spin that were found for it, so a level may join states on unlike sites. Levels are thermodynamic. Stable charges, structures and unlabelled values are HSE06's. A level at or just beyond an edge is of a localised state, and may lie inside the real gap, above all where HSE06's is too narrow. Another functional's values are for the same charges, from its own valence band, and may lie outside its own gap. They're left out where no such state was obtained in it, or its lowest isn't counted. A state isn't counted if a carrier has over 30% of its weight spread on the far half of the atoms, so shallow, hydrogen-like levels are missing, and such a donor or acceptor shows as charged across the gap. Nor is one in which the host breaks down at an extreme charge, by joining its anions with more holes than the parts bring or by further atoms leaving their sites, though most that have a milder charge's shape do count, as do most pairs with v_O at +2. Such states weren't searched in full. A state's energy is its cell's less the perfect cell's, with its electrons exchanged at the valence band's top and no reservoir for its atoms. Its nearest atoms are in Å from its middle. An atom's moment is the spin in its share of the cell, which can be a neighbour's dangling bond's. A small v is a vacancy.", "notes_with_values_in_HSE06_unless_they_name_another_method": [], "band_gap_eV": {"HSE06": 2.24, "r2SCAN": 1.84}, "binding_energies": {"at_fixed_charge": [{"reaction": "N_P(0) + Si_Ga(+1) → N_P–Si_Ga(+1)", "binding_eV": {"HSE06": -0.07, "r2SCAN": -0.05, "r2SCAN_in_the_large_cell": -0.05}}, {"reaction": "N_P(0) + Si_Ga(+1) + e⁻ → N_P–Si_Ga(0)", "binding_eV": {"HSE06": 0.4}}, {"reaction": "N_P(0) + Si_Ga(+1) + 2 e⁻ → N_P–Si_Ga(-1)", "binding_eV": {"HSE06": 0.8}}], "by_fermi_level_in_HSE06": [{"fermi_level": "the valence band's top", "reaction": "N_P(0) + Si_Ga(+1) → N_P–Si_Ga(+1)", "binding_eV": {"HSE06": -0.07}}, {"fermi_level": "mid-gap", "reaction": "N_P(0) + Si_Ga(+1) → N_P–Si_Ga(+1)", "binding_eV": {"HSE06": -0.07}}, {"fermi_level": "the conduction band's bottom", "reaction": "N_P(0) + Si_Ga(+1) + 2 e⁻ → N_P–Si_Ga(-1)", "binding_eV": {"HSE06": 0.8}}], "between_neutral_defects_in_HSE06": {"binding_eV": {"HSE06": 0.4}, "with_their_carriers_in_the_crystal": ["Si_Ga(+1)"]}, "further_apart_in_r2SCAN": {"charge": 1, "about": "Some pairings beyond nearest neighbours, on the nearest pair's kinds of site, each relaxed once at its spin, with no search. A negative energy means that it's bound more strongly.", "pairings": [{"sites_apart_Å": 4.52, "energy_above_the_nearest_pair_eV": {"r2SCAN": -0.11}}]}}, "stable_charges_in_HSE06": [1, 0, -1], "charge_transition_levels": [{"transition": "(+1/0)", "above_valence_band_eV": {"HSE06": 1.77, "r2SCAN": 1.41, "r2SCAN_in_the_large_cell": 1.42}, "below_conduction_band_in_HSE06_eV": 0.47}, {"transition": "(0/-1)", "above_valence_band_eV": {"HSE06": 1.83, "r2SCAN": 1.57, "r2SCAN_in_the_large_cell": 1.56}, "below_conduction_band_in_HSE06_eV": 0.4}], "parts_alone": {"N_P": {"stable_charges_in_HSE06": [0], "charge_transition_levels": [], "levels_at_or_just_beyond_an_edge_in_HSE06": [{"transition": "(0/-1)", "above_valence_band_eV": {"HSE06": 2.28, "r2SCAN": 1.89, "r2SCAN_in_the_large_cell": 1.89}, "below_conduction_band_in_HSE06_eV": -0.05}]}, "Si_Ga": {"stable_charges_in_HSE06": [1], "charge_transition_levels": []}}, "states": [{"method": "HSE06, with r²SCAN's change to the finer mesh in its energy", "charge": 1, "stable_for_fermi_levels_eV": [0.0, 1.77], "net_spin_μB": 0, "structure": "One N lies on a 4-fold site of P, with 1 Si at 1.82 Å and 3 Ga at 2.15 to 2.16 Å. One Si lies 0.34 Å from a 4-fold site of Ga, with 1 N at 1.82 Å and 3 P at 2.32 Å. Those two atoms are 1.82 Å apart.", "energy_eV": {"HSE06": 3520.486}, "of_which_Kumagai_Oba_correction_eV": 0.068, "nearest_atoms": ["N -0.53 0.53 -0.53", "Si 0.53 -0.53 0.53", "Ga -1.82 -0.60 -1.82", "Ga 0.61 1.82 -1.82", "Ga -1.82 1.82 0.61", "P 1.96 -1.96 -0.60", "P -0.60 -1.96 1.96", "P 1.96 0.60 1.96"]}, {"method": "HSE06, with r²SCAN's change to the finer mesh in its energy", "charge": 0, "stable_for_fermi_levels_eV": [1.77, 1.83], "net_spin_μB": 1, "structure": "One N lies on a 4-fold site of P, with 1 Si at 1.84 Å and 3 Ga at 2.12 to 2.13 Å. One Si lies 0.35 Å from a 4-fold site of Ga, with 1 N at 1.84 Å and 3 P at 2.32 to 2.33 Å. Those two atoms are 1.84 Å apart. Its largest moments, in μB, are 0.11 on Si.", "energy_eV": {"HSE06": 3522.257}, "of_which_Kumagai_Oba_correction_eV": 0, "nearest_atoms": ["N 0.53 -0.53 -0.53", "Si -0.53 0.53 0.53", "Ga 1.80 -1.80 0.58", "Ga -0.59 -1.80 -1.82", "Ga 1.81 0.59 -1.83", "P 0.57 1.98 1.97", "P -1.99 -0.57 1.97", "P -1.97 1.97 -0.58"]}, {"method": "HSE06, with r²SCAN's change to the finer mesh in its energy", "charge": -1, "stable_for_fermi_levels_eV": [1.83, 2.24], "net_spin_μB": 0, "structure": "One N lies 0.63 Å from a 4-fold site of P, with 1 Si at 1.72 Å and 2 Ga at 1.94 Å. One Si lies between the sites, with 1 N at 1.72 Å, 2 P at 2.40 Å and 1 Ga at 2.48 Å. A 4-fold site of Ga is empty, 2.29 Å from the N and 1.18 Å from the Si. Those two atoms are 1.72 Å apart.", "energy_eV": {"HSE06": 3524.09}, "of_which_Kumagai_Oba_correction_eV": 0.144, "nearest_atoms": ["N -0.41 0.41 -1.16", "Si -0.21 0.21 0.54", "Ga -1.83 -0.54 -2.07", "Ga 0.54 1.83 -2.07", "P 1.75 0.75 1.82", "P -0.75 -1.75 1.82", "P 1.87 -1.87 -0.64", "Ga -1.94 1.94 0.93"], "next_state_found": {"method": "HSE06, with r²SCAN's change to the finer mesh in its energy", "higher_by_eV": {"HSE06": 0.09}, "net_spin_μB": 0, "structure": "One Si lies on a 4-fold site of Ga, with 3 P at 2.32 to 2.33 Å and 1 N at 2.99 Å. One N lies 0.75 Å from a 4-fold site of P, with 3 Ga at 1.89 Å. Those two atoms are 2.99 Å apart."}}, {"method": "HSE06, with r²SCAN's change to the finer mesh in its energy", "charge": -2, "stable_for_fermi_levels_eV": null, "net_spin_μB": 1, "structure": "One Si lies 0.37 Å from a 4-fold site of Ga, with 3 P at 2.28 to 2.49 Å and 1 Ga at 2.57 Å. One N lies 0.80 Å from a 4-fold site of P, with 3 Ga at 1.87 to 1.91 Å. Those two atoms are 3.02 Å apart. Its largest moments, in μB, are 0.23 on Si and 0.10 on P.", "energy_eV": {"HSE06": 3527.024}, "of_which_Kumagai_Oba_correction_eV": 0.476}], "search": {"charges_tried": [-3, -2, -1, 0, 1, 2, 3], "r2SCAN_relaxations_in_the_small_cell": 295, "r2SCAN_relaxations_in_the_main_cell": 25, "HSE06_relaxations": 8}, "host_crystal": {"lattice": "relaxed in r²SCAN", "primitive_cell_Å": ["2.7255 -2.7255 0.0000", "-2.7255 0.0000 -2.7255", "2.7255 2.7255 0.0000"], "atoms_Å": ["Ga 0.0000 0.0000 0.0000", "P 1.3628 -1.3628 -1.3627"], "static_permittivity_in_r2SCAN_xx_yy_zz": [11.4, 11.4, 11.4], "supercells": {"small": {"atoms": 64, "nearest_image_Å": 10.9}, "main": {"atoms": 216, "nearest_image_Å": 16.4, "matrix": [[-3, -6, -3], [-3, 0, 3], [-3, 0, -3]], "k_point": [0.23, -0.23, -0.25]}, "large": {"atoms": 512, "nearest_image_Å": 21.8}}}, "run_times": ["search of many r²SCAN relaxations, four at a time, in the small cell, 10 runs (64 atoms): 634 to 1,714 s each on 16 vCPUs (AMD EPYC).", "r²SCAN relaxation, in the main cell, 27 runs: 4 to 16 s each on one H100.", "HSE06 band edges, in the primitive cell (2 atoms): 6 s on 32 vCPUs (AMD EPYC).", "r²SCAN band edges, in the primitive cell, 2 runs (2 atoms): 5 to 24 s each on 32 vCPUs (AMD EPYC).", "HSE06 relaxation, in the main cell, 9 runs: 10 to 52 s each on one H100.", "r²SCAN single point, in the main cell on 2×2×2 k-points, 17 runs: 7 to 14 s each on one H100.", "r²SCAN single point, in the main cell, 6 runs: 4 to 7 s each on one H100.", "r²SCAN relaxation, in the large cell, 4 runs: 11 to 33 s each on one H100."]}